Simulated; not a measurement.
{"material": "amorphous SiO₂/largely crystalline HfO₂ with an oxide layer of Mg, at 10.9×10¹⁴ cations/cm²", "family": "thinner and thicker dipole layers between amorphous silica and largely crystalline hafnia", "design": {"dopant": "Mg", "codopant": null, "share": 50, "cations": 12}, "added_cations_1e14_per_cm2": {"Mg": 10.88}, "method": "Learned potentials made this structure. NEP89 quenched the two films, and PET-MAD relaxed them, and then, with every mass set to 25 u, melted the middle of the stack at 5000 K, held it at 3200 K for 4.5 ps, cooled it to 1400 K in 9 ps and then to 100 K, and relaxed it. r²SCAN at 500 eV (PAW, Γ point, dipole correction) then relaxed it for up to 12 steps, towards 0.12 eV/Å. Atoms tagged 0 stayed where the potentials put them, and those tagged 2 moved as one body. The undoped stacks' and crystalline oxides' values were calculated beforehand in the DFT code, with the same PAW files. A threshold shift is the vacuum step of a blank, which is the same stack with a layer of HfO₂, less this stack's. The blank's layer has as many cations as this one. What HSE06 adds to the blank is taken from a blank with eight. No cell was tested for whether bonds still join the silica to the hafnia.", "check_against_measurements": "At this dose the method failed its check. With La, Al and Y, mean shifts from the blank were 0.37 V off, where predicting no shift gives 0.29, though the three came out in the measured order. From the stack with no layer, which wasn't the check's zero, they were 0.20 V off. The measured values were interpolated or scaled from other doses, and the other elements and quantities are unchecked at this one. Measured with Mg alone, in other stacks: −0.2 V (Ritzenthaler et al., ICICDT 2015) and −0.5 V (Sato et al., VLSI Symposium 2008), both at unknown doses.", "limits": "There is no silicon channel, gate metal or fixed charge, and the layer was put at the interface by hand. The potentials have no explicit long-range electrostatics. PET-MAD's energies favour large dipoles more than r²SCAN's do, so it probably exaggerates differences between layers. The slab's free faces can set its gap. The melt's height is fixed by an assumed volume for each oxide, which the added thickness mostly repeats.", "note": "This is one small glass. Its step scatters from glass to glass by 0.6 to 1.2 V, depending on the layer, so only the mean of many is a prediction. A state's shares are as the DFT code divides it among the atoms, and another division would give other shares.", "zero_of_the_shifts": "The blank only adds HfO₂ to HfO₂, which should shift nothing, yet its vacuum step lies 0.41 ± 0.05 V from that of the stack with no layer, for an unknown cause. So the zero of these shifts is unsure by about that much, and those from the blank were mostly more negative than the measured ones.", "threshold_shift_of_all_cells_V": {"mean": -0.498, "standard_error": 0.091, "cells": 128, "mean_from_the_stack_with_no_layer": -0.088}, "r2SCAN": {"vacuum_step_hafnia_less_silica_eV": -0.166, "slab_gap_eV": 4.017, "highest_filled_state_shares": {"O": 0.95, "Si": 0.0, "Hf": 0.05, "Mg": 0.0}, "lowest_empty_state_shares": {"O": 0.59, "Si": 0.12, "Hf": 0.15, "Mg": 0.14}, "threshold_shift_V": -1.75, "largest_force_left_eV_per_angstrom": 0.11, "dopants": {"Mg": {"effective_coordination_number": 4.16, "oxygen_bond_angstrom": 2.006, "share_of_its_oxygens_on_Si": 0.56, "share_of_its_oxygens_on_Hf": 0.53}}, "Si_O_Si_bridges": 39, "oxygens_on_one_Si": 18, "O_O_bonds": 0}, "structure_from_the_learned_potentials": {"cell_angstrom": [10.5, 10.5, 29.0], "elements": "O Si Si Si O O O Si O O O Si Si O Si O Si Si Si O Si O O Si O O O Si Si O O O O O Si O O Si O O Si O O O O Si O O Si O O O O Si O Si O O O Si Si O O Si O O O O O O O O O O O O O O O Hf O O O Hf O O O Hf O O Hf O Hf O O O O Hf O O O Hf O O Hf O O Hf Hf Hf O O O Hf O Hf O O O O O Hf Hf Hf Hf O O O Hf Hf O O Hf O O O Hf Hf Hf O Hf O O O Mg O Mg O O Mg O Mg O Mg O Mg Mg Mg O Mg Mg O O O O Mg O Mg", "tags": "001111000001101110010001101001100011101001111100110101001111100011011110122121111112121212212111211222211221211221212212121221111222122211212221111111111111111111111111", "positions_angstrom": [[3.377, 3.662, 6.003], [4.443, 4.417, 6.987], [6.829, 6.144, 9.18], [4.616, 7.122, 14.456], [7.928, 6.502, 13.34], [5.199, 8.153, 15.583], [4.053, 10.207, 8.452], [3.452, 9.07, 7.449], [10.32, 10.194, 5.816], [0.429, 7.787, 7.1], [9.6, 4.135, 7.314], [1.447, 0.258, 14.797], [4.821, 0.163, 9.743], [0.727, 4.237, 5.359], [5.006, 1.393, 14.85], [4.206, 1.637, 9.913], [0.202, 7.371, 11.508], [1.226, 7.245, 8.448], [0.24, 4.218, 8.433], [1.41, 6.775, 12.448], [5.361, 7.169, 6.931], [0.87, 9.965, 8.271], [9.397, 2.346, 5.326], [9.491, 9.47, 13.678], [0.863, 1.301, 10.052], [4.699, 8.564, 6.544], [7.268, 10.09, 11.656], [9.644, 3.925, 5.727], [10.428, 0.563, 8.946], [0.827, 1.779, 14.882], [9.025, 0.217, 9.716], [4.219, 6.012, 6.864], [7.773, 5.666, 7.959], [6.551, 6.678, 5.939], [0.941, 2.768, 10.758], [4.995, 3.6, 11.174], [10.37, 3.676, 9.897], [0.819, 9.331, 6.771], [6.463, 2.115, 14.687], [2.749, 7.837, 8.286], [1.814, 3.294, 6.206], [9.606, 6.172, 11.317], [0.629, 2.764, 12.327], [2.082, 10.344, 16.217], [4.938, 0.501, 16.222], [1.746, 6.293, 13.998], [6.019, 4.172, 6.594], [0.948, 5.666, 8.544], [7.568, 0.526, 10.372], [7.291, 2.126, 10.811], [9.992, 1.498, 7.693], [9.958, 8.605, 12.342], [1.41, 1.772, 5.795], [3.923, 3.207, 9.966], [2.364, 9.515, 6.32], [7.235, 5.285, 6.449], [2.204, 4.755, 14.239], [2.437, 3.424, 10.577], [0.718, 7.746, 9.988], [6.6, 3.622, 10.864], [8.094, 5.979, 11.879], [4.112, 3.984, 8.511], [5.928, 7.349, 8.459], [10.37, 1.303, 6.112], [7.181, 6.83, 10.671], [6.396, 0.228, 9.299], [1.483, 3.366, 7.804], [9.021, 0.487, 13.389], [4.604, 9.649, 10.962], [7.612, 4.415, 11.843], [6.486, 4.61, 9.578], [8.346, 4.826, 5.333], [6.764, 6.911, 18.023], [3.45, 5.422, 21.857], [10.449, 0.171, 21.854], [8.71, 1.574, 19.864], [6.948, 7.95, 21.667], [1.729, 1.578, 20.035], [5.215, 4.139, 19.729], [3.466, 8.136, 19.569], [5.174, 6.801, 20.031], [3.584, 9.519, 18.049], [2.914, 7.315, 14.591], [10.45, 3.948, 23.242], [1.618, 9.352, 19.623], [8.698, 2.655, 23.614], [1.711, 4.079, 19.517], [1.699, 1.285, 22.136], [3.731, 4.268, 17.581], [5.198, 7.907, 23.622], [3.45, 3.947, 23.239], [10.198, 9.39, 17.634], [5.201, 1.284, 22.136], [8.679, 4.119, 19.784], [3.487, 6.789, 18.081], [0.136, 6.852, 17.9], [3.448, 2.696, 21.653], [8.669, 0.379, 18.115], [1.686, 6.88, 20.058], [1.703, 5.095, 23.673], [3.449, 0.169, 21.851], [8.699, 6.54, 22.154], [1.698, 2.654, 23.607], [8.737, 6.771, 19.877], [3.437, 3.015, 19.494], [8.7, 10.351, 23.67], [10.45, 5.424, 21.861], [6.983, 8.258, 19.554], [10.448, 9.204, 23.249], [10.114, 7.958, 16.165], [5.305, 9.362, 19.777], [5.199, 2.653, 23.608], [10.442, 2.7, 21.655], [8.69, 5.518, 18.209], [5.2, 5.094, 23.672], [10.446, 8.164, 19.536], [10.44, 7.951, 21.668], [8.697, 7.908, 23.629], [7.027, 9.558, 17.776], [6.948, 2.698, 21.654], [4.896, 7.827, 13.001], [8.699, 1.288, 22.139], [6.967, 2.995, 19.546], [5.202, 6.536, 22.15], [6.951, 3.947, 23.242], [8.734, 9.319, 19.732], [5.228, 1.596, 20.005], [3.453, 1.555, 18.145], [5.238, 0.361, 18.324], [3.449, 9.203, 23.246], [6.951, 5.423, 21.859], [1.7, 10.35, 23.667], [10.478, 2.985, 19.517], [5.198, 10.35, 23.668], [1.697, 7.908, 23.621], [8.701, 5.096, 23.674], [5.161, 5.584, 18.312], [1.837, 0.333, 18.296], [6.95, 9.202, 23.248], [8.794, 1.293, 16.398], [1.7, 6.537, 22.15], [6.95, 0.17, 21.854], [3.447, 7.948, 21.665], [6.842, 1.676, 18.015], [7.008, 8.062, 16.28], [8.569, 8.756, 14.847], [3.857, 9.658, 12.763], [9.067, 3.629, 14.992], [4.994, 5.64, 14.903], [7.041, 0.676, 13.344], [8.584, 6.657, 16.333], [2.167, 2.802, 13.658], [0.204, 1.551, 18.039], [6.106, 8.463, 11.596], [0.363, 6.571, 14.85], [9.748, 2.296, 13.691], [7.5, 2.756, 16.174], [10.237, 2.652, 16.372], [0.342, 9.512, 14.66], [8.933, 5.538, 14.709], [3.782, 4.286, 15.543], [2.39, 0.17, 13.523], [5.138, 0.305, 13.633], [10.143, 4.151, 17.73], [3.804, 2.49, 14.733], [1.8, 5.7, 18.427], [7.022, 4.317, 17.739], [3.797, 9.353, 16.133]]}, "structure_after_r2SCAN": {"cell_angstrom": [10.5, 10.5, 29.0], "elements": "O Si Si Si O O O Si O O O Si Si O Si O Si Si Si O Si O O Si O O O Si Si O O O O O Si O O Si O O Si O O O O Si O O Si O O O O Si O Si O O O Si Si O O Si O O O O O O O O O O O O O O O Hf O O O Hf O O O Hf O O Hf O Hf O O O O Hf O O O Hf O O Hf O O Hf Hf Hf O O O Hf O Hf O O O O O Hf Hf Hf Hf O O O Hf Hf O O Hf O O O Hf Hf Hf O Hf O O O Mg O Mg O O Mg O Mg O Mg O Mg Mg Mg O Mg Mg O O O O Mg O Mg", "tags": "001111000001101110010001101001100011101001111100110101001111100011011110122121111112121212212111211222211221211221212212121221111222122211212221111111111111111111111111", "positions_angstrom": [[3.377, 3.662, 6.003], [4.443, 4.417, 6.987], [6.856, 6.185, 9.17], [4.802, 7.463, 14.437], [7.909, 6.781, 13.224], [5.428, 8.606, 15.417], [4.053, 10.207, 8.452], [3.452, 9.07, 7.449], [10.32, 10.194, 5.816], [0.429, 7.787, 7.1], [9.6, 4.135, 7.314], [1.673, 0.646, 14.571], [4.889, 0.216, 9.676], [0.727, 4.237, 5.359], [5.259, 1.821, 14.572], [4.236, 1.662, 9.894], [0.304, 7.514, 11.46], [1.226, 7.245, 8.448], [0.24, 4.218, 8.433], [1.635, 7.05, 12.285], [5.361, 7.169, 6.931], [0.87, 9.965, 8.271], [9.397, 2.346, 5.326], [9.675, 9.816, 13.424], [0.854, 1.32, 10.056], [4.699, 8.564, 6.544], [7.352, 10.171, 11.584], [9.644, 3.925, 5.727], [10.428, 0.563, 8.946], [1.082, 2.161, 14.735], [9.027, 0.227, 9.67], [4.219, 6.012, 6.864], [7.773, 5.666, 7.959], [6.551, 6.678, 5.939], [0.955, 2.801, 10.736], [5.017, 3.624, 11.194], [10.352, 3.678, 9.881], [0.819, 9.331, 6.771], [6.733, 2.5, 14.35], [2.749, 7.837, 8.286], [1.814, 3.294, 6.206], [9.746, 6.256, 11.44], [0.685, 2.944, 12.287], [2.327, 10.697, 15.971], [5.246, 0.988, 15.972], [1.955, 6.611, 13.849], [6.019, 4.172, 6.594], [0.948, 5.666, 8.544], [7.598, 0.62, 10.312], [7.337, 2.214, 10.816], [9.992, 1.498, 7.693], [10.096, 8.817, 12.179], [1.41, 1.772, 5.795], [3.958, 3.227, 9.968], [2.364, 9.515, 6.32], [7.235, 5.285, 6.449], [2.416, 5.077, 14.069], [2.466, 3.44, 10.556], [0.682, 7.81, 9.906], [6.627, 3.709, 10.897], [8.176, 6.105, 11.842], [4.112, 3.984, 8.511], [5.928, 7.349, 8.459], [10.37, 1.303, 6.112], [7.336, 6.915, 10.579], [6.446, 0.368, 9.206], [1.483, 3.366, 7.804], [9.208, 0.807, 13.055], [4.755, 9.69, 10.881], [7.651, 4.552, 11.827], [6.45, 4.691, 9.614], [8.346, 4.826, 5.333], [7.075, 7.495, 17.754], [3.788, 6.053, 21.556], [10.787, 0.802, 21.553], [9.018, 2.178, 19.546], [7.287, 8.58, 21.366], [2.065, 2.183, 19.726], [5.531, 4.752, 19.4], [3.787, 8.724, 19.289], [5.482, 7.401, 19.716], [3.913, 10.153, 17.84], [3.095, 7.608, 14.515], [10.788, 4.579, 22.942], [1.903, 9.958, 19.31], [9.036, 3.285, 23.313], [1.996, 4.68, 19.272], [2.037, 1.915, 21.836], [3.905, 4.86, 17.387], [5.537, 8.537, 23.321], [3.788, 4.577, 22.938], [10.401, 9.881, 17.322], [5.539, 1.914, 21.836], [8.998, 4.718, 19.535], [3.817, 7.425, 17.756], [0.488, 7.383, 17.622], [3.786, 3.326, 21.352], [8.986, 0.94, 17.807], [2.037, 7.492, 19.754], [2.041, 5.725, 23.372], [3.787, 0.799, 21.55], [9.037, 7.171, 21.853], [2.037, 3.285, 23.306], [9.069, 7.385, 19.583], [3.743, 3.634, 19.201], [9.038, 10.982, 23.37], [10.788, 6.055, 21.56], [7.31, 8.861, 19.267], [10.786, 9.834, 22.948], [10.406, 8.419, 15.925], [5.653, 9.974, 19.515], [5.538, 3.284, 23.308], [10.78, 3.33, 21.355], [9.003, 6.071, 17.968], [5.538, 5.724, 23.371], [10.758, 8.756, 19.237], [10.778, 8.581, 21.367], [9.035, 8.538, 23.328], [7.33, 10.14, 17.493], [7.286, 3.328, 21.353], [5.028, 8.028, 12.931], [9.037, 1.918, 21.838], [7.281, 3.595, 19.243], [5.54, 7.166, 21.849], [7.289, 4.577, 22.941], [9.055, 9.94, 19.452], [5.57, 2.219, 19.7], [3.784, 2.172, 17.827], [5.579, 0.952, 18.066], [3.788, 9.833, 22.945], [7.29, 6.053, 21.558], [2.039, 10.98, 23.367], [10.791, 3.564, 19.233], [5.536, 10.98, 23.368], [2.035, 8.538, 23.32], [9.039, 5.726, 23.374], [5.465, 6.189, 17.978], [2.184, 0.942, 18.026], [7.288, 9.832, 22.947], [9.106, 1.77, 16.013], [2.038, 7.167, 21.85], [7.288, 0.8, 21.553], [3.785, 8.578, 21.364], [7.175, 2.273, 17.683], [7.295, 8.597, 16.031], [8.756, 9.172, 14.606], [4.038, 9.931, 12.648], [9.298, 4.104, 14.789], [5.232, 6.041, 15.036], [7.232, 0.949, 13.122], [8.875, 7.157, 16.11], [2.356, 3.136, 13.436], [0.494, 2.084, 17.756], [6.268, 8.534, 11.571], [0.552, 6.937, 14.62], [9.84, 2.554, 13.695], [7.751, 3.225, 15.865], [10.531, 3.202, 16.14], [0.552, 9.917, 14.374], [9.161, 5.995, 14.537], [3.952, 4.647, 15.398], [2.597, 0.592, 13.278], [5.315, 0.667, 13.416], [10.44, 4.692, 17.456], [4.057, 2.907, 14.481], [2.169, 6.274, 18.144], [7.34, 4.9, 17.471], [4.106, 9.862, 15.964]]}, "run_times": ["melt and quench of 2 cells with the learned potential PET-MAD, 64 runs (168 atoms): 2,048 to 5,435 s each on 4 vCPUs (AMD EPYC, Intel Xeon).", "r²SCAN relaxation, 128 runs (168 atoms): 111 to 1,016 s each on 16 vCPUs (AMD EPYC, Intel Xeon).", "HSE06 single point, 4 runs (168 atoms): 385 to 671 s each on 16 vCPUs (AMD EPYC, Intel Xeon)."]}